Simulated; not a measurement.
{"formula": "Sr2GaTaO6", "space_group": "Fm-3m", "property": "lattice thermal conductivity", "of": {"temperature_K": 300}, "method": {"name": "harmonic phonons by finite displacements in r²SCAN", "program": "Our DFT code for the forces and phonopy 4.13 for the interpolation, with our own scripts for the force constants and sums", "known_error": "In our tests of r²SCAN, 11 of 136 crystals with a measured structure had an imaginary mode, and in 7 crystals whose lowest mode was at 20i to 73i cm⁻¹, VASP's lay within 9 cm⁻¹ of it."}, "notes": ["The values leave out spin–orbit coupling.", "The remaining notes are on the crystal's structure and ground state.", "A measured crystal that otherwise matches it is reported with a distortion to a lower symmetry, which the calculated one lacks.", "In a wide-gap oxide of Ti, V, Nb, Ta, Mo or W, the gap in r²SCAN is typically 0 to 15% below the measured edge of absorption, by our tests.", "With spin–orbit coupling a gap in r²SCAN is usually too narrow, so it needn't be nearer the real one than the gap without."], "caution": "Some of these results are doubtful; see the notes after them.", "values": {"conductivity_W_per_m_K": null}, "structure": {"cell": {"a": 7.892}, "sites": [["Sr", "8c", 0.25, 0.25, 0.25], ["Ga", "4a", 0, 0, 0], ["Ta", "4b", 0.5, 0.5, 0.5], ["O", "24e", 0.2498, 0, 0]], "relaxed_in": "r²SCAN", "starting_structure": "a calculated one from the Open Quantum Materials Database"}, "ground_state": {"method": "r²SCAN", "program": "our DFT code", "energy_above_hull_meV_per_atom": 0, "magnetic_order": "none"}, "notes_on_the_results": {"notes": ["No conductivity was calculated, since the Boltzmann equation needs every phonon to be real.", "There are imaginary modes at 3 of the 8 wavevectors that were calculated. The lowest calculated mode is 95i cm⁻¹ at Γ. It has 100% of its kinetic energy on O. O moves furthest. So the crystal would distort at 0 K, unless zero-point motion prevents it. Heat can make such a structure stable, which harmonic phonons can't show."]}, "run_times": {"this_property": ["Our DFT code, r²SCAN single point, 13 runs: from 6 s (10 atoms, 4×4×4 k-mesh) to 21 s (20 atoms, 32 k-points) on 4 vCPUs (AMD EPYC), summing to 3.3 min.", "Our DFT code, r²SCAN single point, 25 runs (40 atoms, 16 k-points): 8 to 21 s each on 16 vCPUs, summing to 5.6 min.", "Our DFT code, r²SCAN DFPT permittivity and Born charges with their ground state (10 atoms, 4×4×4 k-mesh, further k-points of its own for the field's response): 13 s on 4 vCPUs (AMD EPYC).", "phonopy, phonon spectrum and thermal properties from given force constants (10 atoms): 2 s on 4 vCPUs (Intel Xeon).", "phonopy, phonon density of states from given force constants (10 atoms): 3 s on 4 vCPUs (Intel Xeon).", "Together these used 1.7 vCPU-hours."]}}